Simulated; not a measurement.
{"formula": "BiMnO(AsO4)", "space_group": "P-1", "property": "magnetic ground state among collinear orders", "method": {"name": "r²SCAN+U (U = 1.7 eV on Mn)", "program": "dft", "known_error": "On oxides and halides with a U in our tests, it told rightly whether a magnet has a net moment or is an antiferromagnet in 158 of 184, missed measured ordered moments by 0.3 μB on average, and gave an order to 10 of 11 that really have none. Its competing phases and elements may have used one too. Put on one zero, their energies agreed within 0.13 meV per atom in nine of ten, but about one magnetic run in fifty ended in another state."}, "notes": ["The moments are spins alone, and a site's is that within a sphere whose radius is about 0.4 of its atom's shortest bond.", "A label such as O3 counts that element's sites, in the structure's order.", "The values with spin–orbit coupling rest on a further run, with no atom moved and the spins started along c. All the others leave it out.", "In our tests on oxides of divalent Mn or Ni, the gap in r²SCAN with a U was mostly too narrow, by up to 1.8 eV.", "With spin–orbit coupling a gap in r²SCAN+U is usually too narrow, so it needn't be nearer the real one than the gap without."], "caution": "Some of these results are doubtful; see the notes after them.", "structure": {"cell": {"a": 5.383, "b": 6.922, "c": 6.917, "alpha": 109.42, "beta": 96.45, "gamma": 109.05}, "sites": [["Bi", "2i", 0.0881, 0.027, 0.2565], ["Mn", "2i", 0.3269, 0.7159, 0.8669], ["As", "2i", 0.3489, 0.6193, 0.3224], ["O", "2i", 0.0967, 0.3752, 0.2828], ["O", "2i", 0.2218, 0.7245, 0.1637], ["O", "2i", 0.2637, 0.0469, 0.003], ["O", "2i", 0.3679, 0.407, 0.7397], ["O", "2i", 0.429, 0.7917, 0.5819]], "relaxed_in": "r²SCAN+U (U = 1.7 eV on Mn)", "starting_structure": "a calculated one from the Materials Project"}, "values": {"magnetic_order": "antiferromagnetic", "kind_of_order_is_decided_in_this_method": true, "net_moment_μB_per_formula_unit": 0.0, "site_moments_μB": {"Mn": [4.22, -4.22], "O3": [0.03, -0.03]}, "with_spin_orbit": {"sizes_of_spin_moments_μB": {"Mn": 4.21}}, "without_it_on_the_same_k_points": {"sizes_of_spin_moments_μB": {"Mn": 4.22}}, "list_of_orders": [{"order": "the ground state's order (spins opposed in none of the Mn–Mn pairs at 3.46 Å, none at 4.72 Å, all at 4.79 Å and none at 5.11 Å)", "energy_meV_per_magnetic_atom": -4.4}, {"order": "spins opposed in none of the Mn–Mn pairs at 3.46 Å, all at 4.72 Å, none at 4.79 Å and none at 5.11 Å", "energy_meV_per_magnetic_atom": -3.5}, {"order": "spins opposed in all of the Mn–Mn pairs at 3.46 Å, none at 4.72 Å, none at 4.79 Å and all at 5.11 Å", "energy_meV_per_magnetic_atom": -3.3}, {"order": "spins opposed in none of the Mn–Mn pairs at 3.46 Å, none at 4.72 Å, none at 4.79 Å and all at 5.11 Å", "energy_meV_per_magnetic_atom": -2.9}, {"order": "parallel spins", "energy_meV_per_magnetic_atom": 0}]}, "ground_state": {"method": "r²SCAN+U", "program": "dft", "energy_above_hull_meV_per_atom": 0}, "notes_on_the_results": {"notes": ["By their coarse meshes of k-points, the list's energies can be several meV off.", "Spins are parallel out to 4.72 Å, and opposed in all of the Mn–Mn pairs at 4.79 Å and in none at 5.11 Å. The spins form alternating (1 0 −1) layers, 4.5 Å apart.", "This is the lowest state found from 16 collinear starts. The list's distances and energies, per Mn, are from rougher runs with fewer k-points, on the structure relaxed from parallel spins. With the full k-points, and relaxed only where that promised a gain, this state lies 4.4 meV per Mn below parallel spins. Relaxing this order promised next to no gain, so its structure is the one to which the parallel start relaxed. The list leaves out further states, from −2.8 up.", "The ground state's band edges weren't searched for again with spin–orbit coupling, so its gap with that may be too wide."]}}